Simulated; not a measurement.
{"formula": "Ca2AuN", "space_group": "Cmcm", "property": "electron–phonon coupling and superconductivity", "method": {"name": "An attempt at harmonic phonons and their coupling to the electrons by linear response in r²SCAN, without spin–orbit coupling", "program": "dft", "known_error": "In our tests on 39 superconductors it gave 0.3 to 5.5 times the measured transition temperature, and typically 1.3 times, on 20 its λ was typically 1.5 times the value inferred from experiment, and a few metals that hardly superconduct, or don't, got transitions of up to 12 K."}, "caution": "The crystal's structure or ground state is in some doubt; see the notes after the results.", "structure": {"cell": {"a": 3.532, "b": 18.121, "c": 4.915}, "sites": [["Ca", "4c", 0, 0.1044, 0.25], ["Ca", "4c", 0, 0.2838, 0.25], ["Au", "4c", 0, 0.4596, 0.25], ["N", "4c", 0, 0.6933, 0.25]], "relaxed_in": "r²SCAN", "starting_structure": "a measured one from the Crystallography Open Database"}, "values": {"electron_phonon_coupling_lambda": null, "superconducting_temperature_K": null}, "ground_state": {"method": "r²SCAN", "program": "dft", "energy_above_hull_meV_per_atom": 0, "magnetic_order": "none"}, "notes_on_the_results": {"notes": ["No value is given. On its mesh of k-points, and without spin–orbit coupling, r²SCAN gives it a gap of about 0.2 eV, so the linear response wasn't started. The crystal may be a semiconductor, or a semimetal whose small pockets that mesh misses.", "The remaining notes are on the crystal's structure and ground state.", "The ground state's bands, in r²SCAN, touch or overlap only slightly, and that functional can close a real gap."]}, "run_times": {"this_property": ["r²SCAN single point, 2 runs (8 atoms): 6 s (60 k-points) and 9 s (288 k-points) on 4 vCPUs.", "r²SCAN relaxation (8 atoms, 288 k-points, 3 steps): 10 s on 4 vCPUs (Intel Xeon 6975P-C).", "Together these used 1.7 vCPU-minutes."]}}